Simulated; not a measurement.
{"formula": "CuMn(SeO4)2", "space_group": "C2/m", "property": "refractive index and optical absorption", "method": {"name": "r²SCAN+U by independent particles, moved to HSE06's gap, without excitons, local fields, phonons or spin–orbit coupling", "program": "dft", "known_error": "We have no test on magnets, and in our tests on 54 other crystals with direct gaps over 1.2 eV, it missed the refractive index measured below the gap by 3% on average."}, "notes": ["The onsets share the error of HSE06's gap. In our tests on 44 magnetic insulators of 3d metals, HSE06 missed the measured gap, mostly an edge of absorption, by 0.7 eV on average, and was usually too wide.", "The remaining notes are on the crystal's structure and ground state.", "r²SCAN binds monovalent Cu in oxides too weakly against divalent Cu and the metal, by about 0.1 eV for each Cu atom in our test against measurement. So it makes Cu₂O unstable against CuO and Cu, though the real one is stable.", "r²SCAN+U can choose the wrong magnetic order, or give one to a crystal that really has none."], "caution": "Some of these results are doubtful; see the notes after them.", "values": {"refractive_index_at_long_wavelengths": 1.85, "electronic_permittivity": 3.43, "refractive_index_at_589_nm": 1.9, "refractive_index_at_589_nm_by_polarisation": {"along b": 1.87, "at 23° from a": 1.88, "at 29° from c": 1.95}, "birefringence_at_long_wavelengths": 0.056, "birefringence_at_589_nm": 0.079, "abbe_number": 23, "onset_of_direct_absorption_at_1_per_μm_eV": 3.67, "onset_above_band_gap_eV": 0.6, "onset_of_direct_absorption_at_10_per_μm_eV": 3.76, "direct_absorption_at_589_nm_per_μm": 0, "efficiency_of_an_ideal_solar_cell_0.5_μm_thick_by_direct_absorption_percent": 1.0}, "structure": {"cell": {"a": 9.257, "b": 5.411, "c": 6.201, "beta": 96.07}, "sites": [["Cu", "2a", 0, 0, 0], ["Mn", "2c", 0, 0, 0.5], ["Se", "4i", 0.326, 0, 0.3027], ["O", "4i", 0.1433, 0, 0.2419], ["O", "4i", 0.3464, 0, 0.5641], ["O", "8j", 0.1054, 0.2436, 0.788]], "relaxed_in": "r²SCAN+U (U = 1.7 eV on Mn)", "starting_structure": "a calculated one from the Alexandria database"}, "ground_state": {"method": "r²SCAN+U", "program": "dft", "energy_above_hull_meV_per_atom": 142, "magnetic_order": "antiferromagnetic"}, "notes_on_the_results": {"notes": ["Every transition is moved up by 2.17 eV, which makes the least direct gap 3.25 eV, as in HSE06. The band gap in HSE06 is 3.07 eV, and without phonons nothing is absorbed between the two.", "The transition across r²SCAN+U's least direct gap is forbidden or nearly so: its Kane energy 2|p|²/m is under 0.01 eV. No transition at that point up to 3.0 eV higher has a mean Kane energy of 1 eV.", "Direct absorption that is under 1 per μm, but can still matter in a thick piece, begins at the least direct gap of 3.25 eV.", "Some polarisation reaches 1 per μm at 3.60 eV, and at 3.70 eV all of them do, a spread of 0.10 eV. The first polarisation lies along b and the last at 39° from a, 90° apart.", "Up to 10 eV, the mean ε₂, smoothed by 0.1 eV, has 5 peaks, of which the lowest in energy and the most prominent are 1.4 at 3.8 eV, 2.2 at 4.5 eV, 0.80 at 5.4 eV and 2.5 at 7.7 eV.", "Sunlight (AM1.5G) offers 1.5 mA/cm² above the band gap of 3.07 eV, of which a film 500 nm thick on a mirror, with no reflection at its front, absorbs 0.4 by direct transitions. With only the radiative loss of a perfect absorber with that gap, a film's efficiency would be 1.0%. That is as uncertain as the absorption near the edge.", "The shift exceeds the gap that it corrects, so the strength of the absorption near the edge is uncertain. Where that absorption is strong, the index is uncertain too, even at long wavelengths. In a magnet one shift for all transitions is crude, and those within an ion's own shell, which colour many such crystals, are missing.", "The remaining notes are on the crystal's structure and ground state.", "The crystal's relaxation began in space group P-3m1 with 12 atoms in the primitive cell, and didn't keep that symmetry.", "The crystal has moments on Cu, which has no U, and in our tests on such compounds the gap in r²SCAN+U was typically a third of HSE06's."]}, "run_times": {"this_property": ["HSE06 single point with band energies (24 atoms, 24 k-points, bands at 5 k-points, spin-polarised): 49 s on 16 vCPUs (AMD EPYC).", "r²SCAN+U single point with independent-particle optics (24 atoms, 144 k-points, 193 bands, k·p interpolation between the k-points, spin-polarised): 2.0 min on 16 vCPUs (AMD EPYC).", "r²SCAN+U single point with independent-particle optics (24 atoms, 144 k-points, 1 k-point for the optics, 41 empty bands, spin-polarised): 39 s on 16 vCPUs (AMD EPYC).", "Together these used 55 vCPU-minutes."]}}